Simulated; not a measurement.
{"formula": "BaRh2Al9", "space_group": "P6/mmm", "property": "optical response and colour of a metal", "method": {"name": "r²SCAN", "program": "dft", "known_error": "In our tests on 21 metals, its reflectance near 633 nm missed the measured one by 4 percentage points in the median, but by 19 to 28 in copper, TiN and AuAl₂, and in an earlier test by 38 in VN."}, "notes": ["The spectrum is that of independent particles, without local fields or spin–orbit coupling. The free electrons' damping isn't calculated, but taken as 0.1 eV. The transitions between bands are smeared by 0.1 eV, and their lifetimes, which would smooth peaks and dips, are left out.", "A reflectance is a flat surface's at normal incidence, and the colour is that of its mirror reflection in daylight. They and ε are means over polarisations. The film is free-standing and has that mean ε, and the sunlight is AM1.5G. The sphere is far smaller than the wavelength, and a value for a range is a mean over photon energy.", "The lowest plasmon is taken as the first energy at which ε₁ rises through zero with an ε₂ under 2, or under 5 if that zero is sharp. The strongest peak of energy loss can lie far higher. Over 8 eV ε₁ often grazes zero, so the plasmon can be many eV wide, and another zero could have counted. Its energy hasn't been tested against measurement."], "values": {"unscreened_plasma_energy_of_free_electrons_eV": 3.41, "least_unscreened_plasma_energy_over_polarisations_eV": 2.91, "polarisation_of_plasmon_and_onset": "along c", "lowest_plasmon_eV": 13.67, "interband_onset_eV": null, "reflectance_percent": {"450 nm": 60, "550 nm": 61, "633 nm": 59, "650 nm": 58}, "permittivity_at_633_nm": {"ε1": 13, "ε2": 38}, "interband_ε2": {"0.5 eV": 7.3, "0.75 eV": 7.9, "1 eV": 15, "1.25 eV": 16, "1.5 eV": 20, "2 eV": 39, "3 eV": 17, "5 eV": 7.1}, "colour_CIELAB": {"L*": 82, "a*": -1, "b*": 1, "C*": 2}, "sunlight_absorbed_by_an_opaque_piece_percent": 45, "daylight_through_a_10_nm_film_percent": 12, "width_of_hyperbolic_range_eV": 0.12, "absorption_of_a_small_sphere_in_water_um2_per_um3": {"400 to 700 nm": 9.9, "700 to 1350 nm": 2.8}, "mean_interband_ε2_from_800_to_2500_nm": 13}, "structure": {"cell": {"a": 8.084, "c": 4.057}, "sites": [["Ba", "1a", 0, 0, 0], ["Rh", "2c", "1/3", "2/3", 0], ["Al", "3f", 0.5, 0, 0], ["Al", "6m", 0.2134, 0.4268, 0.5]], "relaxed_in": "r²SCAN", "starting_structure": "a calculated one from the Open Quantum Materials Database"}, "ground_state": {"method": "r²SCAN", "program": "dft", "energy_above_hull_meV_per_atom": 0, "magnetic_order": "none"}, "notes_on_the_results": {"notes": ["The free electrons' plasma energy is 3.41 eV (2.9 across c and 4.2 along c). The plasmon is given for light polarised along c, where the crystal conducts best. That polarisation's ε₁ first rises through zero at 0.87 eV, but with an ε₂ of 7.9 that is too damped to count as a plasmon. The lowest zero that is sharp, or has little loss, is the plasmon at 13.67 eV.", "Up to 8 eV, the mean ε₂ of the transitions between bands has a local peak of 39 at 2.0 eV. For light polarised along c, the ε₂ of the transitions between bands is already over 1 at 0.3 eV, the lowest energy that is looked at, so no onset is given. A clear window, in which it stays under 1 just above the plasmon, is looked for only where the plasmon lies under 5 eV.", "At 633 nm, by axis, ε is 13 + 45i across c and 13 + 25i along c. Depending on the polarisation, it reflects 63% across c and 52% along c, a contrast of 10 points by the unrounded values.", "The absorption of a small sphere of it in water has no strong, clear peak between 0.5 and 5 eV, but rises to 76 μm² per μm³ by 5 eV. The sphere's plasmon needs ε₁ near −3.5 and a small ε₂.", "From 0.63 eV to 0.75 eV the crystal is hyperbolic: ε₁ is negative for one polarisation and positive for another, and in both larger in size than ε₂. The loss matters least at 0.69 eV, where ε is 17 + 11i across c and −15 + 9.6i along c. Its lower end is set by the positive ε₁, and just beyond it ε is 11 + 11i across c. Its upper end is set by the negative ε₁, and just beyond it ε is −8.3 + 8.5i along c."]}, "run_times": {"this_property": ["r²SCAN single point with independent-particle optics (12 atoms, 297 k-points, 82 empty bands): 9.4 min on 4 vCPUs (AMD EPYC)."]}}